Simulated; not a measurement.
{"formula": "CaMn2C2", "space_group": "I4/mmm", "property": "plasma frequency and Fermi velocity", "method": {"name": "r²SCAN", "program": "The DFT code and BoltzTraP2 26.3.1", "known_error": "In our tests on 28 metals, its plasma frequencies missed the measured ones by 13% in the median and were mostly too high, most of all in the magnets Fe and FeSn, at 1.7 and 2.6 times the measured."}, "notes": ["BoltzTraP2 interpolated the bands from 168 irreducible k-points. The sums over the Fermi surface are at 300 K, without spin–orbit coupling. The plasma frequency is Drude's, unscreened. All electrons are taken to have one mean free path λ, which isn't calculated. Correlations that make electrons heavier are left out.", "These are the figures of the magnetic order that is given, and can change much with that order.", "The remaining notes are on the crystal's structure and ground state.", "r²SCAN can give a metal moments that are too large, or that the real one lacks, and can choose the wrong order."], "caution": "The crystal's structure or ground state is in some doubt; see the notes after the results.", "structure": {"cell": {"a": 3.437, "c": 10.532}, "sites": [["Ca", "2a", 0, 0, 0], ["Mn", "4d", 0, 0.5, 0.25], ["C", "4e", 0, 0, 0.3434]], "relaxed_in": "r²SCAN", "starting_structure": "a calculated one from the Open Quantum Materials Database"}, "values": {"plasma_frequency_eV": 3.53, "rms_fermi_velocity_1e5_m_per_s": 4.85, "resistivity_times_mean_free_path_1e-16_ohm_m2": 19.5, "lowest_plasma_frequency_eV": 1.22, "highest_plasma_frequency_eV": 4.23, "resistivity_times_mean_free_path_along_best_axis_1e-16_ohm_m2": 13.5, "resistivity_times_mean_free_path_along_worst_axis_1e-16_ohm_m2": 160}, "ground_state": {"method": "r²SCAN", "program": "dft", "energy_above_hull_meV_per_atom": 90, "magnetic_order": "antiferromagnetic"}, "notes_on_the_results": {"notes": ["The plasma frequency is 4.23 eV in the ab plane and 1.22 along c, with a root mean square of 3.53. On their own k-mesh, these sums have 0.25 states per eV and atom at the Fermi level.", "The resistivity times λ is 13.5 × 10⁻¹⁶ Ω m² in the ab plane and 160 along c, with a harmonic mean of 19.5.", "The remaining notes are on the crystal's structure and ground state.", "Another structure of this formula, one from Alexandria in space group Fddd, lies 19 meV per atom below the crystal."]}, "run_times": {"this_property": ["r²SCAN single point with band energies, 3 runs (10 atoms, 784 k-points, spin-polarised): from 14 s (bands at 72 k-points) to 23 s (bands at 320 k-points) on 16 vCPUs (Intel Xeon), summing to 51 s.", "BoltzTraP2, band interpolation and Boltzmann transport, 2 runs (10 atoms, 16 bands): 4 s (168 irreducible k-points) and 5 s (72 irreducible k-points) on 4 vCPUs (AMD EPYC).", "Together these used 14 vCPU-minutes."]}}